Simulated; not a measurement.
{"material": "amorphous Ge₄₂Sb₂₇Te₃₁", "family": "infrared chalcogenide glasses", "design": {"base": "Ge", "second": "Te", "second_percent": 31, "third": "Sb", "third_percent": 27, "fourth": null, "fourth_percent": 0}, "nominal_atomic_percent": {"Ge": 42.0, "Sb": 27.0, "Te": 31.0}, "method": "One cell of this glass, which learned potentials quenched from the melt and DFT then relaxed. One cell's values scatter about the glass's. The melts were cooled under a load, which was chosen to bring six trial glasses near their measured densities. So fast a quench leaves more disorder than a real glass has, and the composition may really crystallise or unmix. VASP then calculated the cells in r²SCAN+rVV10 at one k-point, without spin. A cell counts as relaxed if no force is over 0.15 eV/Å. A learned potential proposes how the ions follow a strain or a field, and directions in which it slides are pinned. That can leave one cell's modulus a fifth too high. The moduli are Voigt's averages, an upper bound. Neighbours are counted within 0.4 Å of the sum of their covalent radii but not across four-membered rings, and their means are over the atoms. The mean bond length averages each kind of bond's median. The formation energy is from the elements' crystals and molecules, whose runs had their own cutoff and k-meshes, with no correction. The electrons' responses are plain r²SCAN's. The spectrum is of independent electrons on a finer mesh, with the empty bands raised by HSE06's shift. Tauc's line is fitted where α is 100,000 to 400,000 per cm. The index is at 1550 nm, from that spectrum alone. The index leaves out the defects' absorption, below the Tauc gap or under 0.25 eV in r²SCAN. A nearly gapless cell's index can be a fifth from the others'.", "check_against_measurements": {"summary": "Against measurements on chalcogenide films and glasses, this method's mean error, and its root-mean-square error in a change, were: density 3% low and 4% (32 cases, and 1 with no value); Young's modulus 14% low and 20% (32 cases); index 7% high and 11% (18 cases); dielectric constant κ 4% high and 24% (8 cases, and 2 with no value); Tauc gap 22% low and 29% (27 cases). Over amorphous materials of all sorts, they were 1% high and 2% for 50 bond lengths, and 1% high and 13% for 53 coordination numbers. Between like materials the Tauc gap did no better than predicting no change. There were too few cases to judge dielectric constant κ. No formation energy or thermal conductivity was compared.", "properties": {"density": {"bar": "met", "least_change_taken_as_resolved": "10%"}, "Young's modulus": {"bar": "missed, with an error in a change of 20%, against a bar of 13% and 44% for predicting no change", "least_change_taken_as_resolved": "22%"}, "refractive index": {"bar": "missed, with an error in a change of 11%, against a bar of 3.5% and 22% for predicting no change", "least_change_taken_as_resolved": "13%"}, "mean bond length": {"bar": "missed, with an error in a change of 2.7% among films, against a bar of 2% and 22% for predicting no change", "least_change_taken_as_resolved": "4%"}, "mean coordination number": {"bar": "missed, with an error in a change of 13% (15% among films), against a bar of 10% and 69% for predicting no change", "least_change_taken_as_resolved": "17%"}}, "failed": {"Tauc gap, between like materials": "an error in a change of 29%, against a bar of 9% and 24% for predicting no change"}}, "atoms_in_the_cell": {"Ge": 41, "Sb": 26, "Te": 30}, "density_g_per_cm3": 5.631, "youngs_modulus_gpa": 37.88, "mean_coordination": 3.196, "mean_bond_length_angstrom": 2.673, "formation_energy_ev_per_atom": 0.093, "bulk_modulus_gpa": 25.817, "shear_modulus_gpa": 15.086, "failures": [], "structure_from_the_learned_potential": {"cubic_cell_side_angstrom": 14.283, "positions_angstrom": {"Ge": [[6.441, 7.134, 6.729], [0.564, 2.488, 3.369], [8.752, 6.134, 9.445], [6.221, 13.064, 9.424], [11.317, 4.001, 4.366], [2.52, 13.8, 8.721], [10.058, 4.804, 7.842], [9.551, 2.36, 4.059], [4.538, 8.568, 6.031], [5.844, 3.319, 2.887], [11.257, 5.184, 2.183], [10.613, 0.18, 4.051], [0.718, 8.68, 3.815], [5.318, 5.517, 1.873], [5.61, 13.844, 13.837], [5.12, 1.858, 11.017], [11.005, 13.649, 6.326], [11.756, 7.564, 2.603], [3.436, 6.556, 2.984], [8.929, 4.467, 12.453], [2.505, 5.849, 13.447], [12.379, 4.474, 8.532], [0.883, 11.047, 11.36], [10.061, 5.736, 5.566], [13.286, 11.668, 8.371], [9.852, 11.461, 6.805], [13.395, 10.442, 0.422], [13.851, 8.171, 1.398], [5.983, 11.444, 12.929], [4.938, 5.437, 13.698], [2.388, 11.975, 7.038], [8.08, 12.944, 7.752], [7.727, 6.051, 4.88], [7.943, 2.101, 5.852], [6.481, 3.935, 5.236], [8.107, 2.592, 2.056], [4.463, 8.687, 3.612], [2.853, 12.459, 10.745], [4.02, 1.669, 2.718], [0.228, 0.683, 9.094], [7.355, 6.751, 2.515]], "Sb": [[1.185, 12.667, 4.682], [1.327, 14.087, 0.828], [8.888, 4.982, 0.965], [6.909, 4.503, 10.514], [6.735, 14.035, 5.656], [13.517, 7.394, 12.937], [13.521, 3.226, 6.478], [4.996, 10.913, 10.498], [1.259, 6.02, 1.514], [13.139, 0.312, 2.826], [7.827, 8.008, 13.14], [13.029, 2.817, 10.519], [11.541, 7.967, 5.32], [2.858, 5.111, 5.189], [7.987, 14.233, 1.11], [8.617, 2.584, 8.316], [4.812, 0.734, 8.2], [11.706, 1.599, 0.623], [13.604, 13.793, 6.756], [10.1, 0.187, 8.697], [8.576, 12.803, 3.519], [11.526, 11.687, 1.965], [0.075, 4.977, 4.355], [1.777, 5.758, 9.609], [6.757, 9.421, 2.441], [5.682, 6.888, 11.542]], "Te": [[5.417, 4.853, 7.591], [10.136, 6.742, 11.625], [1.915, 8.098, 12.193], [13.792, 0.811, 13.201], [13.369, 10.69, 4.58], [7.677, 8.382, 8.651], [4.47, 13.466, 2.127], [13.344, 12.971, 10.666], [2.612, 10.403, 3.102], [12.309, 9.857, 12.363], [9.362, 9.728, 4.901], [1.093, 10.108, 8.359], [2.173, 2.836, 1.231], [10.159, 9.14, 1.281], [4.84, 11.041, 6.771], [1.484, 4.036, 11.869], [13.475, 6.768, 9.084], [2.223, 7.511, 6.59], [1.457, 11.416, 14.04], [5.55, 2.894, 13.609], [2.57, 1.514, 4.928], [5.167, 9.308, 0.063], [3.228, 0.205, 12.351], [7.278, 0.256, 11.347], [12.948, 4.294, 0.45], [8.412, 10.616, 12.253], [11.182, 10.128, 8.571], [10.457, 2.437, 11.706], [1.699, 3.36, 8.038], [10.335, 13.266, 14.062]]}}, "structure_relaxed_by_dft": {"cubic_cell_side_angstrom": 14.326, "positions_angstrom": {"Ge": [[6.438, 7.168, 6.838], [0.637, 2.6, 3.139], [8.748, 6.053, 9.545], [6.207, 13.209, 9.5], [11.126, 3.984, 4.424], [2.482, 13.857, 8.793], [10.158, 4.827, 7.932], [9.557, 2.166, 4.138], [4.57, 8.643, 6.112], [5.88, 3.335, 2.966], [11.356, 5.168, 2.248], [10.549, 14.266, 3.961], [0.741, 8.583, 4.228], [5.441, 5.541, 1.941], [5.57, 13.98, 13.922], [5.128, 1.849, 11.087], [10.89, 13.656, 6.32], [11.829, 7.573, 2.598], [3.57, 6.556, 3.104], [9.264, 4.064, 12.514], [2.574, 6.129, 13.57], [12.562, 4.426, 8.232], [0.856, 11.137, 11.466], [10.033, 5.784, 5.67], [13.23, 11.567, 8.365], [9.808, 11.465, 6.83], [13.278, 10.467, 0.391], [13.761, 8.107, 1.07], [5.993, 11.486, 13.108], [4.974, 5.552, 13.827], [2.407, 12.026, 7.097], [8.014, 13.014, 7.763], [7.723, 6.154, 4.95], [7.956, 2.114, 5.952], [6.557, 3.987, 5.292], [8.165, 2.635, 2.165], [4.539, 8.721, 3.692], [2.816, 12.573, 10.861], [4.049, 1.7, 2.749], [0.087, 0.399, 8.988], [7.493, 6.752, 2.563]], "Sb": [[1.252, 12.631, 4.693], [1.23, 0.003, 0.701], [8.99, 4.999, 0.989], [7.058, 4.331, 10.779], [6.593, 14.177, 5.75], [13.59, 7.355, 12.712], [13.183, 3.154, 5.98], [4.984, 11.063, 10.636], [1.392, 6.336, 1.614], [13.301, 0.42, 2.728], [7.864, 7.934, 13.174], [13.758, 2.826, 10.022], [11.591, 7.983, 5.33], [2.797, 5.117, 5.271], [7.96, 0.053, 1.127], [8.713, 2.596, 8.407], [4.724, 0.905, 8.318], [11.724, 1.745, 0.612], [13.51, 13.676, 6.654], [10.075, 0.14, 8.752], [8.236, 12.934, 3.582], [11.391, 11.61, 1.963], [0.083, 5.052, 4.224], [1.961, 5.813, 9.687], [6.808, 9.394, 2.43], [5.771, 6.793, 11.56]], "Te": [[5.441, 4.828, 7.586], [10.131, 6.601, 11.739], [1.983, 8.322, 12.165], [13.721, 1.007, 13.125], [13.479, 10.687, 4.797], [7.716, 8.363, 8.765], [4.457, 13.524, 2.123], [13.253, 12.963, 10.651], [2.528, 10.27, 3.103], [12.293, 9.831, 12.349], [9.401, 9.75, 4.885], [1.139, 10.181, 8.506], [2.391, 2.921, 1.104], [10.13, 9.082, 1.213], [4.871, 11.117, 6.853], [1.411, 4.313, 12.037], [13.631, 6.719, 8.91], [2.19, 7.596, 6.601], [1.278, 11.553, 14.16], [5.579, 2.966, 13.644], [2.537, 1.633, 4.883], [5.138, 9.275, 0.12], [3.102, 0.336, 12.397], [7.379, 0.389, 11.359], [13.118, 4.249, 0.571], [8.373, 10.573, 12.23], [11.126, 10.006, 8.547], [11.044, 2.394, 11.437], [1.836, 3.384, 8.248], [10.3, 13.232, 14.204]]}}, "run_times": ["melt and quench on a learned NEP in LAMMPS, and an anneal on PET-MAD-S 1.6, 6 runs (97 to 103 atoms): 805 to 1,559 s each on 4 vCPUs (AMD EPYC, Intel Xeon).", "r²SCAN+rVV10 relaxation in VASP, 6 runs (97 to 103 atoms): 514 to 2,310 s each on 16 vCPUs (AMD EPYC, Intel Xeon).", "r²SCAN response to a field in VASP, with no result, 3 runs: 76 to 208 s each on 16 vCPUs (AMD EPYC).", "r²SCAN+rVV10 elastic constants in VASP, 6 runs (97 to 103 atoms): 733 to 1,131 s each on 16 vCPUs (AMD EPYC, Intel Xeon).", "HSE06 levels in VASP, 4 runs (97 to 103 atoms): 133 to 172 s each on 16 vCPUs (AMD EPYC, Intel Xeon).", "r²SCAN optical spectrum in VASP, 4 runs (97 to 103 atoms): 326 to 667 s each on 16 vCPUs (AMD EPYC, Intel Xeon).", "r²SCAN response to a field in VASP (97 atoms): 1,702 s on 16 vCPUs (Intel Xeon).", "r²SCAN+rVV10 force constants in VASP (97 atoms): 539 s on 16 vCPUs (AMD EPYC)."]}